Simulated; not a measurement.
{"material": "V₃Pd on GaN(000-1)", "family": "contacts to nitride semiconductors", "design": {"semiconductor": "GaN", "face": "(000-1)", "contact": "V3Pd"}, "name": "V₃Pd on GaN(000-1)", "semiconductor": "GaN", "semiconductor_face": "(000-1)", "contact": "V3Pd", "contact_structure": "relaxed from COD 1523039", "contact_space_group": "Pm-3n", "spin": "none, so any magnetic order is left out", "terminating_element": null, "segregated_element": null, "method": "Periodic cells of alternating semiconductor and contact, each with two interfaces and its own orientation of the contact, which takes the strain. The learned potential PET-MAD chose each cell's endings and arrangement. Our DFT code then relaxed all but the semiconductor's middle in r²SCAN (PAW, 480 eV). A barrier joins r²SCAN's Fermi level to the bulk's HSE06 band edges through the electrostatic potential in that middle, with spin–orbit coupling in the valence edge. It is the named face's, and the interface energy is the mean of that face's and the opposite one's. The interface energy is against the bulk semiconductor and the strained contact, whose strain energy is the learned potential's, at the chemical potentials given, which are in the middle of any range that is left free, and against the pure element for any added atoms. That with no reservoir has each cell at the potentials that favour it least, of those that the two crystals allow. A relaxation has settled once its forces are under 0.12 eV/Å and the next step promises under 0.03 eV, or once they are under 0.35 eV/Å and two steps have gained under 0.03 eV.", "check_against_measurements": {"summary": "This method failed its comparison with measurements on such contacts. Against published electron barriers of 13 contacts on GaN and AlN, it was 1.16 eV off (root mean square), though studies of n-type and p-type layers differ by more than that among themselves. Within one study, the difference between two contacts was 1.00 eV off, which is worse than the 0.42 eV of predicting none. AlGaN₂, BN, most compounds and interface energies are unchecked. That comparison came before the search was made to favour stoichiometric faces, and a rerun of most of its cases was still worse than predicting none. The calculated gaps of GaN and AlN are 3.15 and 5.61 eV, against a measured 3.43 (Liu et al., MRS Proceedings) and 6.02 (Physical Review B 82, 075208, 2010). So these values are this method's, and aren't known to be a real contact's.", "properties": {}}, "notes": ["on this polar face the barrier is rough, as the potential's slope in the semiconductor's middle is followed in a straight line to the face", "every interface is clean and at 0 K; the search lets the outer 3 to 4 Å of each crystal mix, which for a reactive metal can take up most or all of the contact, as that may be only 11 Å thick", "the search is short and can miss the lowest arrangement, and the barriers have no image lowering or band bending", "the k-mesh is shifted to leave out the zone's centre, so states at a band's very edge aren't sampled; a negative barrier means that the Fermi level lies in the band, and its size is rough", "VASP supplied the band edges' small steps from the k-mesh to the true extrema, and the spin–orbit shift", "in choosing the cells, any more or less N than a stoichiometric face has was priced at whichever end of the semiconductor's range of chemical potentials favours it least", "the search could add or remove outer atoms, so the element that meets the contact needn't be the one that usually ends this face"], "caution": "Some of these results are doubtful; see the notes after them.", "electron_barrier_eV": 1.11, "hole_barrier_eV": 2.04, "hse06_band_gap_eV": 3.15, "interface_energy_J_per_m2": 0.02, "interface_energy_with_no_reservoir_J_per_m2": 0.83, "values_are": "means over the cells", "cells_without_a_result": 0, "barrier_standard_error_eV": 0.27, "barrier_standard_error_is": "from the 0.27 eV by which such a contact's cells usually scatter", "chemical_potentials_against_the_elements_eV": {"Ga": -0.65, "N": -0.65, "V": -0.09, "Pd": -0.28}, "cells": [{"contact_face": "(111)", "contact_strains_percent": [-5.7, -5.7], "area_angstrom2": 35.2, "formula": "Ga32N37Pd8V27", "electron_barrier_eV": 1.11, "hole_barrier_eV": 2.04, "interface_energy_J_per_m2": 0.02, "rough_electron_barrier_at_the_opposite_face_eV": 0.08, "k_mesh": [6, 6, 1], "largest_force_eV_per_angstrom": 0.075, "relaxation_settled": true, "thickest_mixed_layer_angstrom": 1.9, "contact_atoms": 35, "contact_atoms_over_3.6_angstrom_from_the_semiconductors": 16, "structure_from_the_learned_potential": {"lattice_angstrom": [[6.377, 0.0, 0.0], [3.188, 5.523, 0.0], [-3.358, -2.212, 35.289]], "species": ["V", "V", "Pd", "V", "N", "V", "V", "V", "V", "N", "V", "N", "V", "N", "N", "Ga", "Ga", "N", "N", "Ga", "Ga", "N", "N", "Ga", "Ga", "Ga", "Ga", "N", "N", "N", "N", "Ga", "Ga", "Ga", "Ga", "N", "N", "N", "N", "Ga", "Ga", "Ga", "Ga", "N", "N", "N", "N", "Ga", "Ga", "Ga", "Ga", "N", "N", "N", "N", "Ga", "Ga", "Ga", "Ga", "N", "N", "N", "N", "Ga", "Ga", "Ga", "Ga", "N", "N", "N", "N", "Ga", "Ga", "Ga", "Ga", "N", "N", "N", "Pd", "V", "V", "V", "N", "Pd", "V", "V", "V", "Pd", "V", "V", "V", "Pd", "V", "V", "V", "Pd", "V", "V", "V", "Pd", "V", "V", "V", "Pd"], "cartesian_positions_angstrom": [[3.45, 4.917, -13.751], [2.663, 0.672, -13.675], [4.989, 1.168, -12.816], [6.188, 3.743, -12.491], [4.736, 5.018, -12.322], [3.348, 3.182, -12.125], [1.164, 1.512, -12.103], [3.076, 0.207, -10.968], [9.518, 5.413, -10.791], [6.304, 3.871, -10.202], [4.96, 2.52, -10.523], [3.384, 3.592, -10.079], [7.939, 2.925, -10.318], [1.462, 1.003, -10.078], [4.77, 0.705, -9.996], [1.57, 0.918, -8.091], [4.78, 0.866, -8.058], [4.811, 2.736, -7.493], [7.962, 2.787, -7.538], [3.233, 3.675, -8.066], [6.351, 3.735, -8.116], [6.346, 5.535, -7.459], [3.199, 5.5, -7.453], [0.005, -0.006, -5.481], [1.592, 2.77, -5.504], [3.179, 0.003, -5.485], [4.794, 2.752, -5.493], [4.782, 0.914, -4.894], [6.378, 3.682, -4.894], [1.591, 0.931, -4.894], [3.194, 3.671, -4.9], [4.783, 0.92, -2.917], [6.377, 3.682, -2.917], [1.594, 0.92, -2.917], [3.188, 3.682, -2.917], [0.0, 0.0, -2.277], [1.594, 2.761, -2.277], [3.188, 0.0, -2.277], [4.783, 2.761, -2.277], [0.0, 0.0, -0.32], [1.594, 2.761, -0.32], [3.188, 0.0, -0.32], [4.783, 2.761, -0.32], [4.783, 0.92, 0.32], [6.377, 3.682, 0.32], [1.594, 0.92, 0.32], [3.188, 3.682, 0.32], [4.783, 0.92, 2.277], [6.377, 3.682, 2.277], [1.594, 0.92, 2.277], [3.188, 3.682, 2.277], [0.0, 0.0, 2.917], [1.594, 2.761, 2.917], [3.188, 0.0, 2.917], [4.783, 2.761, 2.917], [0.003, 0.005, 4.862], [1.596, 2.763, 4.87], [3.188, 0.001, 4.86], [4.782, 2.766, 4.86], [4.781, 0.924, 5.505], [6.373, 3.683, 5.512], [1.598, 0.918, 5.517], [3.192, 3.688, 5.513], [4.777, 0.928, 7.443], [6.365, 3.682, 7.454], [3.196, 3.699, 7.455], [1.605, 0.91, 7.463], [1.595, 2.765, 8.05], [6.365, 0.022, 8.102], [4.774, 2.758, 8.122], [6.395, 5.514, 8.124], [1.612, 2.769, 9.951], [6.314, 0.07, 10.048], [4.753, 2.721, 10.077], [6.465, 5.506, 10.082], [1.624, 0.917, 10.558], [3.162, 3.738, 10.598], [6.391, 3.63, 10.658], [4.829, 0.912, 11.839], [1.762, 1.193, 12.399], [2.726, 3.876, 12.468], [6.57, 3.145, 12.494], [3.277, 2.124, 12.725], [4.906, 4.581, 13.688], [6.324, 0.888, 14.312], [4.122, 2.07, 14.354], [7.4, 4.997, 14.34], [1.67, 2.661, 14.954], [3.327, 4.485, 15.792], [2.494, 0.336, 15.847], [5.708, 3.169, 15.831], [4.914, 0.803, 16.565], [0.945, 1.314, 17.212], [3.258, 2.671, 17.196], [7.336, 3.983, 17.281], [4.885, 4.507, 18.021], [3.346, 0.817, 18.7], [5.651, 2.135, 18.743], [8.886, 5.043, 18.811], [1.712, 2.645, 19.454], [4.069, 3.146, 20.175], [6.406, 4.53, 20.225], [0.953, 0.359, 20.293], [4.769, 0.841, 21.015]]}, "structure_relaxed_in_r2scan": {"lattice_angstrom": [[6.377, 0.0, 0.0], [3.188, 5.523, 0.0], [-3.228, -2.27, 35.286]], "species": ["V", "V", "Pd", "V", "N", "V", "V", "V", "V", "N", "V", "N", "V", "N", "N", "Ga", "Ga", "N", "N", "Ga", "Ga", "N", "N", "Ga", "Ga", "Ga", "Ga", "N", "N", "N", "N", "Ga", "Ga", "Ga", "Ga", "N", "N", "N", "N", "Ga", "Ga", "Ga", "Ga", "N", "N", "N", "N", "Ga", "Ga", "Ga", "Ga", "N", "N", "N", "N", "Ga", "Ga", "Ga", "Ga", "N", "N", "N", "N", "Ga", "Ga", "Ga", "Ga", "N", "N", "N", "N", "Ga", "Ga", "Ga", "Ga", "N", "N", "N", "Pd", "V", "V", "V", "N", "Pd", "V", "V", "V", "Pd", "V", "V", "V", "Pd", "V", "V", "V", "Pd", "V", "V", "V", "Pd", "V", "V", "V", "Pd"], "cartesian_positions_angstrom": [[3.33, 4.964, -13.722], [2.58, 0.738, -13.693], [4.869, 1.103, -12.889], [5.697, 3.539, -13.329], [4.752, 4.992, -12.332], [3.295, 3.19, -12.183], [1.037, 1.53, -12.144], [3.034, 0.146, -11.038], [9.497, 5.452, -10.841], [6.308, 3.863, -9.993], [5.058, 2.556, -10.695], [3.36, 3.587, -10.113], [7.898, 2.95, -10.391], [1.537, 1.013, -10.087], [4.735, 0.783, -10.034], [1.586, 0.92, -8.119], [4.776, 0.881, -8.103], [4.802, 2.734, -7.454], [7.986, 2.78, -7.505], [3.247, 3.67, -8.129], [6.358, 3.731, -8.063], [6.356, 5.552, -7.43], [3.202, 5.502, -7.471], [0.01, -0.006, -5.511], [1.606, 2.768, -5.521], [3.187, 0.012, -5.489], [4.792, 2.753, -5.502], [4.794, 0.915, -4.87], [6.386, 3.684, -4.879], [1.592, 0.932, -4.873], [3.198, 3.679, -4.875], [4.783, 0.92, -2.917], [6.377, 3.682, -2.917], [1.594, 0.92, -2.917], [3.188, 3.682, -2.917], [0.0, 0.0, -2.277], [1.594, 2.761, -2.277], [3.188, 0.0, -2.277], [4.783, 2.761, -2.277], [0.0, 0.0, -0.32], [1.594, 2.761, -0.32], [3.188, 0.0, -0.32], [4.783, 2.761, -0.32], [4.783, 0.92, 0.32], [6.377, 3.682, 0.32], [1.594, 0.92, 0.32], [3.188, 3.682, 0.32], [4.783, 0.92, 2.277], [6.377, 3.682, 2.277], [1.594, 0.92, 2.277], [3.188, 3.682, 2.277], [0.0, 0.0, 2.917], [1.594, 2.761, 2.917], [3.188, 0.0, 2.917], [4.783, 2.761, 2.917], [0.006, 0.005, 4.876], [1.598, 2.762, 4.884], [3.192, -0.001, 4.874], [4.784, 2.766, 4.873], [4.784, 0.925, 5.498], [6.376, 3.683, 5.506], [1.603, 0.918, 5.509], [3.194, 3.689, 5.506], [4.78, 0.926, 7.454], [6.367, 3.679, 7.47], [3.194, 3.699, 7.469], [1.608, 0.907, 7.475], [1.597, 2.76, 8.042], [6.37, 0.022, 8.091], [4.773, 2.758, 8.112], [6.398, 5.512, 8.117], [1.616, 2.762, 9.971], [6.342, 0.057, 10.069], [4.731, 2.711, 10.095], [6.489, 5.51, 10.108], [1.645, 0.91, 10.566], [3.155, 3.741, 10.598], [6.381, 3.618, 10.654], [4.895, 0.91, 11.862], [1.768, 1.195, 12.43], [2.652, 3.864, 12.514], [6.596, 3.149, 12.493], [3.313, 2.141, 12.638], [4.924, 4.576, 13.697], [6.294, 0.889, 14.282], [4.098, 2.078, 14.302], [7.373, 5.029, 14.343], [1.655, 2.658, 14.933], [3.27, 4.482, 15.714], [2.459, 0.355, 15.816], [5.695, 3.148, 15.816], [4.886, 0.822, 16.547], [0.917, 1.302, 17.182], [3.233, 2.667, 17.186], [7.311, 3.995, 17.249], [4.863, 4.503, 17.952], [3.316, 0.828, 18.695], [5.648, 2.127, 18.749], [8.828, 5.048, 18.802], [1.692, 2.649, 19.455], [4.072, 3.132, 20.088], [6.394, 4.522, 20.173], [0.97, 0.316, 20.256], [4.826, 0.844, 21.018]]}}], "notes_on_the_results": {"notes": ["in cell 1 the two interfaces together hold much more N than the semiconductor's formula gives, as the search could add and remove atoms; a real contact with less N to draw on could have another barrier", "in its cell the two crystals have mixed, so the interface isn't abrupt: the barrier there is that of the mixed layer found, and not of the contact's own crystal and face, and the interface energy includes the heat of that reaction, as far as this thin cell and short search let it go", "the search could add or remove atoms at the chemical potentials given, as if from a reservoir, and the interface energy includes what that gained; had the two crystals been their only source, with pure elements left over, the same cells would give 0.83 J/m², or less if those elements reacted in turn"]}, "run_times": ["structure search with the learned potential PET-MAD (104 atoms): 696 s on 16 vCPUs (AMD EPYC).", "r²SCAN relaxation in our DFT code (104 atoms): 146 s on 16 vCPUs (Intel Xeon).", "r²SCAN single point in our DFT code (104 atoms): 1,678 s on 16 vCPUs (Intel Xeon)."]}